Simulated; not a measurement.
{"formula": "BiAlRuO6", "space_group": "P4_2nm", "property": "Mössbauer parameters", "of": {"nucleus": "99Ru"}, "method": {"name": "r²SCAN", "program": "dft", "known_error": "In our tests its isomer shifts missed 11 measured ones by 0.06 mm/s on average, of a range of 1.9."}, "notes": ["The parameters are for atoms at rest. Velocities are for the γ ray of 89.4 keV. The coupling is eQVzz, for the excited level's tabulated quadrupole moment Q of +231 mb (Stone, IAEA, INDC(NDS)-0833, 2021).", "The hyperfine field rests on the calculated magnetic order, leaves out its orbital and dipolar parts, which can be as large, and isn't given as a value. In our tests on two oxides, with parallel spins, it was 0.9 and 2.9 times the measured one.", "The isomer shift is against Ru metal, from the density at the nucleus by a straight line that is fitted to the measured shifts of 11 sites. Four of those are complex ions, which we calculated in salts of our own choice. We haven't compared this nucleus's calculated couplings with measured ones.", "Spin–orbit coupling is left out, which can move the gradients at and beside Bi. In our tests it moved some heavy elements' by next to nothing, and Bi's in Bi₂Se₃ by over half.", "The gradients are those of the magnetic state, whose order, uneven filling of the orbitals or slight distortion can give a site a gradient or an asymmetry that the structure's symmetry forbids.", "The gradient at Ru depends on how its open d shell is filled, which spin–orbit coupling, left out here, can change. In our tests on four salts of Fe with nearly degenerate d orbitals, the splittings were mostly 1.6 to 3 times too large.", "The remaining notes are on the crystal's structure and ground state.", "The magnetic orders were compared without spin–orbit coupling, which is strong on Ru, and can change which is lowest.", "r²SCAN can choose the wrong magnetic order, or give one to a crystal that really has none."], "caution": "The crystal's structure or ground state is in some doubt; see the notes after the results.", "structure": {"cell": {"a": 4.628, "c": 9.343}, "sites": [["Bi", "2a", 0, 0, 0], ["Al", "2a", 0, 0, 0.3321], ["Ru", "2a", 0, 0, 0.6661], ["O", "4c", 0.177, 0.177, 0.4933], ["O", "4c", 0.1995, 0.1995, 0.1801], ["O", "4c", 0.2031, 0.2031, 0.82]], "relaxed_in": "r²SCAN", "starting_structure": "a calculated one from the Alexandria database"}, "values": {"sites": {"Ru": {"isomer_shift_mm_per_s": -0.14, "quadrupole_coupling_mm_per_s": 1.07, "Vzz_1e21_V_per_m2": 13.8, "asymmetry": 0.07, "Vzz_axis": "at right angles to c (towards a neighbouring O)", "contact_hyperfine_field_T": null}}}, "ground_state": {"method": "r²SCAN", "program": "dft", "energy_above_hull_meV_per_atom": 53, "magnetic_order": "antiferromagnetic"}, "notes_on_the_results": {"notes": ["At Ru the calculation gives a contact hyperfine field of size 36.8 T.", "By Löwdin's projections, Ru's d orbitals hold 6.09 electrons, and dxy + dx²−y² − (dxz + dyz)/2 − dz² is +0.42, with z along the axis of Vzz. These counts move charge from anions to cations, so they compare only between sites with like neighbours, and to about 0.03 electron. A positive imbalance makes Vzz more positive, but uneven p orbitals, which aren't counted, often outweigh it.", "The remaining notes are on the crystal's structure and ground state.", "The ground state's band edges weren't searched for again with spin–orbit coupling, so its gap with that may be too wide.", "Without a U, the gap in r²SCAN of a compound with moments on an open d shell can be several times too narrow."]}, "run_times": {"this_property": ["r²SCAN single point with electric field gradients (36 atoms, 100 k-points, spin-polarised): 21 s on 16 vCPUs (AMD EPYC).", "r²SCAN single point (36 atoms, 100 k-points, spin-polarised): 41 s on 16 vCPUs (AMD EPYC).", "Together these used 17 vCPU-minutes."]}}